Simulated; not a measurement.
{"formula": "Ru2ZrGe", "space_group": "Fm-3m", "property": "refractive index and optical absorption", "method": {"name": "r²SCAN by independent particles, moved to HSE06's gap, without excitons, local fields, phonons or spin–orbit coupling", "program": "dft"}, "notes": ["The onsets share the error of HSE06's gap. In our tests on 13 compounds of Ru, Rh or Os without moments, to which it gave under 2.3 eV, HSE06's gap was always wider than the measured one, by 0.35 eV on average.", "The remaining notes are on the crystal's structure and ground state.", "In an intermetallic compound, boride, carbide or silicide of a transition metal, the gap in r²SCAN can be too wide as well as too narrow."], "caution": "Some of these results are doubtful; see the notes after them.", "structure": {"cell": {"a": 6.245}, "sites": [["Ru", "8c", 0.25, 0.25, 0.25], ["Zr", "4a", 0, 0, 0], ["Ge", "4b", 0.5, 0.5, 0.5]], "relaxed_in": "r²SCAN", "starting_structure": "a calculated one from the Materials Project"}, "values": {"refractive_index_at_long_wavelengths": 5.04, "electronic_permittivity": 25.4, "refractive_index_at_589_nm": 5.37, "abbe_number": null, "onset_of_direct_absorption_at_1_per_μm_eV": 0.7, "onset_above_band_gap_eV": 0.06, "onset_of_direct_absorption_at_10_per_μm_eV": 1.53, "direct_absorption_at_589_nm_per_μm": 35, "efficiency_of_an_ideal_solar_cell_0.5_μm_thick_by_direct_absorption_percent": 20.3}, "ground_state": {"method": "r²SCAN", "program": "dft", "energy_above_hull_meV_per_atom": 0, "magnetic_order": "none"}, "notes_on_the_results": {"notes": ["The shift to HSE06's gap, of 0.49 eV, is probably set by d or f levels. It would then be false for the other transitions, and this spectrum far from the real one.", "Every transition is moved up by 0.49 eV, which makes the least direct gap 0.70 eV, as in HSE06. The band gap in HSE06 is 0.64 eV, and without phonons nothing is absorbed between the two.", "The transition across r²SCAN's least direct gap, at Γ, is allowed: its Kane energy 2|p|²/m is 3.19 eV, as a mean over polarisations. Several states lie at each end, and the Kane energy is summed over those at one end.", "Up to 8 eV, the mean ε₂, smoothed, has peaks of 26 at 2.9 eV, 33 at 3.9 eV and 30 at 5.0 eV.", "Light of 589 nm lies above the direct gap, so the index there is the real part of a complex one, which we haven't tested and which can change fast with the wavelength. The index doesn't rise from 656 nm to 486, where it is 5.76 and 5.28, so it has no Abbe number.", "Sunlight (AM1.5G) offers 61.1 mA/cm² above the band gap of 0.64 eV, of which a film 500 nm thick on a mirror, with no reflection at its front, absorbs 60.0 by direct transitions. With only the radiative loss of a perfect absorber with that gap, a film's efficiency would be 20.3%. That is as uncertain as the absorption near the edge.", "The shift exceeds the gap that it corrects, so the strength of the absorption near the edge is uncertain."], "on_the_method": {"known_error": "In our test on pyrite, in which so large a shift was set by d levels, this method put the edge of absorption over 1 eV too high."}}, "run_times": {"this_property": ["HSE06 single point (4 atoms, 6×6×6 k-mesh): 7 s on 16 vCPUs (AMD EPYC).", "HSE06 single point with band energies (4 atoms, 6×6×6 k-mesh, bands at 2 k-points): 8 s on 16 vCPUs (AMD EPYC).", "r²SCAN single point with independent-particle optics, 2 runs (4 atoms, 8×8×8 k-mesh): 5 s (1 k-point for the optics, 21 empty bands) and 23 s (29 empty bands) on 4 vCPUs (AMD EPYC).", "Together these used 5.9 vCPU-minutes."]}}